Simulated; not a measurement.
{"formula": "PtP2O6", "space_group": "Pmna", "property": "point defect", "of": {"defect": "F on O's site", "site": ["O", "8i", 0.114, 0.264, 0.8277]}, "method": {"name": "HSE06 supercell at one k-point, with the atoms held where r²SCAN left them after a search in PBEsol, and corrected for its size", "program": "VASP 6.6.1, with our DFT code for the band gap and the permittivities, and pydefect 0.10.1 for the correction"}, "notes": ["Charges from +1 to −1 were calculated, in a supercell of 90 atoms whose images lie 9.7 Å apart. There, at one mean-value k-point, away from Γ, VASP relaxed twelve defect structures with PBEsol, and then, with r²SCAN, the best at each charge that the defect held. A relaxation stops, often at its first step in the second functional, once it is predicted to gain under 4 meV more in the first or 8 meV in the second, and that gain is counted. One that runs out of steps may have up to 50 meV left. The size correction (after Kumagai and Oba) uses a static permittivity of 4.2 to 5.4 by axis. Of two sites it is on the one that is lowest at a charge of +1, by 0.72 eV in PBEsol. Its other charges were started only there, and on another site its levels may differ.", "Only the nearest neighbours are listed, so longer bonds may be left out.", "In such a compound of Pt, HSE06's gap may be too wide as well as too narrow, and the levels' depths err with it.", "The remaining notes are on the crystal's structure and ground state.", "In our tests on compounds of Rh, Ir, Pd, Pt or Au with oxygen or a halogen, the gap in r²SCAN was typically 30 to 50% narrower than HSE06's, which may itself be too wide.", "With spin–orbit coupling a gap in r²SCAN is usually too narrow, so it needn't be nearer the real one than the gap without."], "values": {"host_band_gap_eV": 4.39, "stable_charges": [1, -1], "transition_levels": [{"charges": "+1/-1", "above_valence_band_eV": 1.59, "below_conduction_band_eV": 2.8}]}, "structure": {"cell": {"a": 12.47, "b": 4.584, "c": 4.286}, "sites": [["Pt", "2a", 0, 0, 0], ["P", "4f", 0.1723, 0.5, 0], ["O", "4g", 0.25, 0.3531, 0.25], ["O", "8i", 0.114, 0.264, 0.8277]], "relaxed_in": "r²SCAN", "starting_structure": "a guess, made by putting other elements into another crystal's structure, and relaxing or resizing it with learned potentials"}, "ground_state": {"method": "r²SCAN", "program": "our DFT code", "energy_above_hull_meV_per_atom": 0, "magnetic_order": "none"}, "notes_on_the_results": {"notes": ["VASP then ran HSE06 on three of the defect's structures and on the perfect cell, with the atoms held. Those are the states that were stable in r²SCAN or might become so, and the hybrid hasn't tested any other charge. The valence-band top is the perfect cell's highest level, moved by r²SCAN's step from its k-point to the true top, and the gap of 4.4 eV is HSE06's by our DFT code. These values leave out spin–orbit coupling, which narrows the ground state's gap by 0.22 eV.", "As the Fermi level rises through the gap, the defect's charge goes from +1 to −1. (+1/−1) lies 1.59 eV above the valence-band top and 2.80 eV below the conduction-band bottom. It takes more than one electron at once (negative U), and there the charge 0 lies 0.45 eV higher.", "Counting from the valence-band top, the study from r²SCAN's energies, in the same gap, has (+1/−1) at 1.45 eV.", "At a charge of +1, it has 1 P at 1.59 Å and 1 Pt at 2.18 Å, where O had 1 P at 1.50 Å and 1 Pt at 2.01 Å. At a charge of −1, it has 1 P at 1.65 Å, where O had 1 P at 1.50 Å and 1 Pt at 2.01 Å (of which 1 Pt is now 2.73 Å away), and lies 1.5 Å off the site."], "on_the_method": {"known_error": "Twenty donors' levels were 0.13 eV from measured ones on average, but the eight deeper than 0.1 eV were 0.3 off and the worst 1.2."}}, "run_times": {"this_property": ["Our DFT code, r²SCAN single point (18 atoms, 40 k-points): 14 s on 4 vCPUs (Intel Xeon).", "Our DFT code, HSE06 single point with band energies (18 atoms, 36 k-points, bands at 6 k-points): 83 s on 16 vCPUs (AMD EPYC).", "Our DFT code, r²SCAN single point with band energies (18 atoms, 96 k-points, bands at 4 k-points): 17 s on 4 vCPUs (Intel Xeon).", "Our DFT code, r²SCAN DFPT Γ-point phonons, permittivity and Born charges with their ground state (18 atoms, 40 k-points, further k-points of its own for the field's response): 38 s on 16 vCPUs (AMD EPYC).", "pydefect, finite-size charge corrections, 13 runs: 2 to 3 s each on 4 vCPUs (AMD EPYC), summing to 29 s.", "Its runs, timed or not, include those on the perfect crystal, and the semilocal search for the defect's structures."]}}